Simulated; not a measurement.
{"formula": "Zn4Ga2Al3", "space_group": "P3m1", "property": "optical response and colour of a metal", "method": {"name": "r²SCAN", "program": "dft", "known_error": "In our tests on 21 metals, its reflectance near 633 nm missed the measured one by 4 percentage points in the median, but by 19 to 28 in copper, TiN and AuAl₂, and in an earlier test by 38 in VN."}, "notes": ["The spectrum is that of independent particles, without local fields or spin–orbit coupling. The free electrons' damping isn't calculated, but taken as 0.1 eV. The transitions between bands are smeared by 0.1 eV, and their lifetimes, which would smooth peaks and dips, are left out.", "A reflectance is a flat surface's at normal incidence, and the colour is that of its mirror reflection in daylight. They and ε are means over polarisations. The film is free-standing and has that mean ε, and the sunlight is AM1.5G. The sphere is far smaller than the wavelength, and a value for a range is a mean over photon energy.", "The lowest plasmon is taken as the first energy at which ε₁ rises through zero with an ε₂ under 2, or under 5 if that zero is sharp. The strongest peak of energy loss can lie far higher. Over 8 eV ε₁ often grazes zero, so the plasmon can be many eV wide, and another zero could have counted. Its energy hasn't been tested against measurement."], "structure": {"cell": {"a": 2.81, "c": 20.948}, "sites": [["Zn", "1a", 0, 0, 0], ["Zn", "1a", 0, 0, 0.2149], ["Zn", "1b", "1/3", "2/3", 0.3184], ["Zn", "1b", "1/3", "2/3", 0.5349], ["Ga", "1a", 0, 0, 0.6475], ["Ga", "1a", 0, 0, 0.8761], ["Al", "1a", 0, 0, 0.4263], ["Al", "1b", "1/3", "2/3", 0.1073], ["Al", "1b", "1/3", "2/3", 0.7631]], "relaxed_in": "r²SCAN", "starting_structure": "a calculated one from the Alexandria database"}, "values": {"unscreened_plasma_energy_of_free_electrons_eV": 9.69, "least_unscreened_plasma_energy_over_polarisations_eV": 9.56, "polarisation_of_plasmon_and_onset": "none, as they are those of the mean ε", "lowest_plasmon_eV": 13.92, "interband_onset_eV": null, "reflectance_percent": {"450 nm": 93, "550 nm": 93, "633 nm": 93, "650 nm": 93}, "permittivity_at_633_nm": {"ε1": -54, "ε2": 15}, "interband_ε2": {"0.5 eV": 274, "0.75 eV": 111, "1 eV": 76, "1.25 eV": 46, "1.5 eV": 30, "2 eV": 13, "3 eV": 4.2, "5 eV": 1.0}, "plasmonic_quality_−ε1/ε2_at_633_nm": 3.7, "colour_CIELAB": {"L*": 97, "a*": 0, "b*": 0, "C*": 0}, "sunlight_absorbed_by_an_opaque_piece_percent": 7, "daylight_through_a_10_nm_film_percent": 10, "width_of_hyperbolic_range_eV": 0.0, "absorption_of_a_small_sphere_in_water_um2_per_um3": {"400 to 700 nm": 2.1, "700 to 1350 nm": 0.52}, "mean_interband_ε2_from_800_to_2500_nm": 88}, "ground_state": {"method": "r²SCAN", "program": "dft", "energy_above_hull_meV_per_atom": 102, "magnetic_order": "none"}, "notes_on_the_results": {"notes": ["The free electrons' plasma energy is 9.69 eV (9.6 across c and 10.0 along c). With the transitions between bands, the lowest plasmon lies at 13.92 eV, where the mean ε₁ rises through zero and ε₂, with the free electrons' part, is 0.31.", "The mean ε₂ of the transitions between bands is already over 1 at 0.3 eV, the lowest energy that is looked at, so no onset is given. A clear window, in which it stays under 1 just above the plasmon, is looked for only where the plasmon lies under 5 eV.", "The absorption of a small sphere of it in water has no strong, clear peak between 0.5 and 5 eV, but rises to 30 μm² per μm³ by 5 eV. The sphere's plasmon needs ε₁ near −3.5 and a small ε₂."]}, "run_times": {"this_property": ["r²SCAN single point with independent-particle optics (9 atoms, 450 k-points, 89 bands, k·p interpolation between the k-points): 61 s on 4 vCPUs (AMD EPYC)."]}}